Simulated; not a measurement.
{"property": "core-level binding energies and their shifts (XPS)", "surface": "Si₀.₅Ge₀.₅(100), with OH on each dimer's Si and H on its Ge, on alternate sides of the row", "species": "Zr(NMe2)4 (tetrakis(dimethylamido)zirconium), after a reaction on the surface. It has become C8H25N4Zr (with H from the slab, bonded to the surface's O). Within the slab 1 O–H bond opened.", "structure_from": "r²SCAN+rVV10 in our DFT code relaxed it, after a search with a learned potential. That search was for the whole adsorbate and met this product on the way, so other products may lie lower, and the barrier to it wasn't calculated. In that functional it lies at -2.43 eV from the clean slab and the free adsorbate.", "series": ["Core levels of the products of the adsorption of compounds of Zr on Si₀.₅Ge₀.₅(100), with OH on each dimer's Si and H on its Ge, on alternate sides of the row, changing the ligands", "Core levels of the products of the adsorption of the compounds M(NMe2)4 on Si₀.₅Ge₀.₅(100), with OH on each dimer's Si and H on its Ge, on alternate sides of the row, changing the central atom M", "Core levels of the products of the adsorption of Zr(NMe2)4 on the hydroxylated (100) faces of Si and Ge, changing the share of Ge", "Core levels of the products of the adsorption of Zr(NMe2)4 on Si₀.₅Ge₀.₅(100), changing how the surface is ended"], "slab": "The slab was cut from the bulk crystal, with 7 atomic layers and an H-capped back. The lowest 2 layers and their H are held. The best arrangements from annealing with the learned potential PET-MAD-S were at most 0.01 eV lower in DFT. Here its cell has 28 Si, 28 Ge, 48 H, 4 O, Zr, 8 C and 4 N in all, on 1.22 nm², which makes 0.82 of the added species per nm². The alloy is one random arrangement, with each layer half Ge and every dimer Si–Ge, whereas Ge gathers at a real face.", "definition": "A binding energy is the energy that takes one electron out of that atom's core shell, with the other electrons relaxed and the nuclei held, as in the main line of an X-ray photoelectron spectrum (XPS). It counts from the clean face's vacuum level, with the substrate's own lines held where they are on the clean face, as spectra are aligned in practice. A measured spectrum counts from the sample's Fermi level, and so lies several eV lower, so it's the distances between the lines here, the substrate's included, that compare with one. A shift is this line less the other, so that a positive one is a higher binding energy. Its initial-state part is the change in the depth of the shell's Kohn–Sham level without a hole, and its final-state part is the rest, which is negative where the hole is better screened. Satellites, multiplets and vibrations are left out.", "method": "Plane-wave PAW DFT in VASP 6.6.1, in r²SCAN, HSE06 and PBEsol, all on that one structure, with a cutoff of 450 eV, real-space projectors, Gaussian smearing of 0.05 eV, a shifted 2×2 mesh, and the Coulomb kernel cut off across the vacuum. The PAW files are Si_GW, Ge_d, H, O, Zr_sv, C and N_GW. Each energy is the difference of two self-consistent total energies, with and without the hole (ΔSCF). The hole is spherical and has no spin, and the rest of the core is frozen. The runs have no spin. The electron leaves the slab. Our own classical correction turns the thin slab, with a hole in every cell, into a thick solid with one hole. It treats the hole as a charge in a layered dielectric (after Komsa and Pasquarello, Phys. Rev. Lett. 110, 095505, 2013), whose permittivity is the slab's own answer to a field in r²SCAN. With a hole the bands' fillings are held, with few or no empty bands, so VASP's warnings of too few bands and of their order are expected. The energy is minimised until a step gains under 3 meV, or for at most 16 steps (twice, if those still gain over 30), in PBEsol from the ground state's orbitals, and then in each other functional from the last one's. That aims at the state which grows out of the ground state, though where the hole pulls an empty level down, electrons can drift into it. Ge's 3d shell is in the valence, so a hole in its 3p shell stands in for one in 3d. HSE06 took one point of that mesh, plus r²SCAN's change from there to the whole mesh. Charges are Bader's, from critic2, and count the hole's own. They're only a rough guide to a shift, since a hole makes its atom's basin swell, and the border between two atoms of one element moves easily. So a species' gain of Bader electrons overstates what the hole draws from the slab, most of all where its atom is bonded to the surface. A bond here is a distance within about 0.4 Å of the sum of two covalent radii.", "scale": "The calculation gives only differences, so each functional is made to match one measured line of each element, which no shift depends on: Zr 3d5/2 at 178.8 eV from the Fermi level in zirconium (as given by the X-Ray Data Booklet), with HSE06 made to match r²SCAN on ZrCl4 gas instead; N 1s at 405.52 eV in NH3 gas (as given by Jana and Herbert, 2023); C 1s at 290.84 eV in CH4 gas (as given by Wang and Chong, 2025); O 1s at 539.9 eV in H2O gas (as given by Ozaki et al., 2016); Ge 3d5/2 at 36.85 eV in GeH4 gas (our estimate from the unresolved doublet's 36.9 eV in Perry and Jolly, 1973, on a later calibration); Si 2p3/2 at 107.1 eV in SiH4 gas (our estimate from the 107.3 eV that Ozaki et al., 2016 give for Si 2p, which we take for the doublet's centre). ", "known_errors": "Our lab check was on bare and ended faces of Si, Ge, diamond and SiC, small organic molecules on Si and Ge, and bare III–V faces. r²SCAN missed 31 measured shifts between two lines of one element in one sample by 0.12 eV on average, or 25% of their mean size (HSE06 by 0.12 eV and PBEsol by 0.14 eV), and by 0.6 at most, and had the right sign in 24 of the 25 of 0.2 eV or more. It missed 6 distances between lines of unlike elements by 0.17 eV on average, or 0.06% (HSE06 by 0.16 eV and PBEsol by 0.24 eV), and by 0.3 at most. In a change of those from one species or surface to another it missed by 0.23 eV, or 25% of the changes' mean size. That met our own marks. It had no case like this one, with such a species on this sort of substrate, so these values' errors may be larger. A transition metal's own line in a compound is less sure: r²SCAN missed 6 measured shifts of Ti, Cr, Fe and Co between gases by 0.45 eV on average, or 18% (HSE06 by 0.30 eV). The scale of Zr is set in a metallic crystal, and carries over to other materials less well. On such scales r²SCAN's binding energies of gases were off from measurements by -0.1 to +0.1 eV for Sn, -1.2 to -0.3 eV for Ti, -1.1 to -0.3 eV for Cr, +0.3 to +0.4 eV for Fe and +0.2 to +0.9 eV for Co (at most 0.3%), and no other element was tested. A distance between such a line and another element's has that error too, and shifts between like compounds should be surer. On the molecules by which we chose the PAW files, r²SCAN's shifts differed on average from those of all-electron PySCF, whose whole core relaxes, by 0.05 eV for Zr (2%; 4 molecules; 0.05 eV in the final-state part alone), 0.04 eV for N (1%; 8 molecules; 0.02 eV in the final-state part alone), 0.05 eV for C (1%; 10 molecules; 0.03 eV in the final-state part alone), 0.03 eV for O (2%; 8 molecules; 0.05 eV in the final-state part alone), 0.04 eV for Ge (1%; 5 molecules; 0.10 eV in the final-state part alone) and 0.18 eV for Si (7%; 6 molecules; 0.11 eV in the final-state part alone). In tests on a few insulators and semiconductors, a line moved by 0.03 eV on average and 0.16 at most with the holes twice as far apart, at the same coverage (21 holes, in PBEsol); by 0.03 eV on average and 0.10 at most with a thicker slab (9 holes, in PBEsol); by 0.01 eV on average and 0.08 at most with a finer k-mesh (15 holes, in PBEsol); by 0.03 eV on average and 0.13 at most with a cutoff of 600 eV and exact projectors (9 holes, in r²SCAN). Between our thin slabs of one compound, the distance of the substrate's own lines from each other varies by up to about 0.4 eV (0.7 in SrTiO₃). No shift of a surface species from a free molecule was checked against measurements, and such a one also has the error of the face's vacuum level. The lines are for this coverage, and include the field of the species in the other cells. In three PBEsol tests outside metals, a quarter of the coverage moved a line by 0.14 to 0.37 eV, or 14 to 27% of the species' change to the vacuum level. A line also depends on its structure: bonds 0.02 Å shorter moved one molecule's Hf 4f by 0.22 eV.", "substrate": {"about": "Its own lines are of a hole on one atom near the clean slab's middle, which is only 6 Å under its outermost atoms, moved by their initial-state shifts to the mean of that element's atoms there.", "binding_energy_eV": {"Si 2p3/2": {"r²SCAN": 103.64, "HSE06": 103.74, "PBEsol": 103.76}, "Ge 3d5/2": {"r²SCAN": 33.32, "HSE06": 33.42, "PBEsol": 33.37}}, "standard_deviation_of_those_atoms'_levels_in_r²SCAN_eV": {"Si": 0.15, "Ge": 0.1}, "electronic_permittivity_in_the_slab's_middle_in_r²SCAN": 12.5, "change_of_the_vacuum_level_from_the_clean_face's_in_r²SCAN_eV": -0.47}, "lines": [{"line": "Zr 3d5/2", "atom": "Zr1", "which_is": "Zr in C8H25N4Zr, bonded to 4 N, and to O of the surface", "atoms_like_it_with_itself": 1, "bond_lengths_ang": {"N": [2.06, 2.06, 2.1, 2.54], "surface O": [2.03]}, "height_over_the_clean_face's_outermost_heavy_atom_ang": 2.0, "doubt": "Its energy was slow to settle, probably as electrons drifted into a level that the hole pulls down. So every functional's value may include some or all of that transfer, and a measured line may be split, or lie higher. ", "binding_energy_eV": {"r²SCAN": 184.92, "HSE06": 184.93, "PBEsol": 184.58}, "shifts": [{"from": "free Zr(NMe2)4's Zr bonded to 4 N", "eV": {"r²SCAN": -0.3, "HSE06": -0.29, "PBEsol": -0.35}, "initial-state_part_in_r²SCAN_eV": 0.79, "final-state_part_in_r²SCAN_eV": -1.09}], "in_r²SCAN": {"bader_charge_without_and_with_the_hole_e": [2.44, 2.37], "species'_gain_of_bader_electrons_with_the_hole": 0.26, "correction_for_the_hole's_images_already_included_eV": 3.2}}, {"line": "N 1s", "atom": "N2", "which_is": "N in C8H25N4Zr, bonded to 2 C and Zr", "atoms_like_it_with_itself": 3, "bond_lengths_ang": {"C": [1.44, 1.45], "Zr": [2.06]}, "height_over_the_clean_face's_outermost_heavy_atom_ang": 3.2, "binding_energy_eV": {"r²SCAN": 402.11, "HSE06": 402.14, "PBEsol": 402.24}, "shifts": [{"from": "free Zr(NMe2)4's N bonded to 2 C and Zr", "eV": {"r²SCAN": -0.73, "HSE06": -0.74, "PBEsol": -0.77}, "initial-state_part_in_r²SCAN_eV": 0.26, "final-state_part_in_r²SCAN_eV": -0.99}], "in_r²SCAN": {"bader_charge_without_and_with_the_hole_e": [-1.33, -1.22], "species'_gain_of_bader_electrons_with_the_hole": 0.14, "range_of_the_like_atoms'_initial-state_shifts_from_this_one_eV": [-0.26, 0.26], "correction_for_the_hole's_images_already_included_eV": 3.35}}, {"line": "C 1s", "atom": "C3", "which_is": "C in C8H25N4Zr, bonded to 3 H and N", "atoms_like_it_with_itself": 8, "bond_lengths_ang": {"H": [1.09, 1.09, 1.09], "N": [1.47]}, "height_over_the_clean_face's_outermost_heavy_atom_ang": 2.5, "binding_energy_eV": {"r²SCAN": 290.33, "HSE06": 290.37, "PBEsol": 290.25}, "shifts": [{"from": "free Zr(NMe2)4's C bonded to 3 H and N (the mean of 8 such atoms, at 290.89 eV in r²SCAN, which lie from 290.81 to 290.98)", "eV": {"r²SCAN": -0.56, "HSE06": -0.55, "PBEsol": -0.62}, "initial-state_part_in_r²SCAN_eV": 0.46, "final-state_part_in_r²SCAN_eV": -1.02}], "in_r²SCAN": {"bader_charge_without_and_with_the_hole_e": [0.31, -0.8], "species'_gain_of_bader_electrons_with_the_hole": 0.08, "range_of_the_like_atoms'_initial-state_shifts_from_this_one_eV": [-0.33, 0.21], "correction_for_the_hole's_images_already_included_eV": 3.24}}, {"line": "N 1s", "atom": "N4", "which_is": "N in C8H25N4Zr, bonded to H, 2 C and Zr", "atoms_like_it_with_itself": 1, "bond_lengths_ang": {"H": [1.02], "C": [1.47, 1.47], "Zr": [2.54]}, "height_over_the_clean_face's_outermost_heavy_atom_ang": 2.1, "binding_energy_eV": {"r²SCAN": 404.31, "HSE06": 404.38, "PBEsol": 404.33}, "shifts": [{"from": "free Zr(NMe2)4's N bonded to 2 C and Zr", "eV": {"r²SCAN": 1.47, "HSE06": 1.51, "PBEsol": 1.31}, "initial-state_part_in_r²SCAN_eV": 1.88, "final-state_part_in_r²SCAN_eV": -0.41}], "in_r²SCAN": {"bader_charge_without_and_with_the_hole_e": [-1.21, -1.22], "species'_gain_of_bader_electrons_with_the_hole": 0.09, "correction_for_the_hole's_images_already_included_eV": 3.2}}, {"line": "O 1s", "atom": "O5", "which_is": "surface O bonded to Si, and to Zr of the species", "atoms_like_it_with_itself": 1, "bond_lengths_ang": {"Si": [1.62], "species Zr": [2.03]}, "height_over_the_clean_face's_outermost_heavy_atom_ang": 0.0, "binding_energy_eV": {"r²SCAN": 534.64, "HSE06": 534.59, "PBEsol": 534.71}, "in_r²SCAN": {"bader_charge_without_and_with_the_hole_e": [-1.5, -0.89], "correction_for_the_hole's_images_already_included_eV": 2.91}}], "agreement_of_the_functionals": {"shifts_whose_sign_they_agree_on": 4, "shifts_whose_sign_they_disagree_on": 0, "their_mean_span": "0.09 eV, or 12% of the shifts' mean size"}, "clean_face's_top_atoms'_binding_energies_in_r²SCAN_eV": ["O bonded to H and Si, 0.0 Å deep: 536.54"], "structure": {"about": "In Å, with z along the outward normal. The atoms with lines are numbered, and the rest of the species and the slab's nearest atoms follow.", "cell_ang": [[11.067, 0.0, 0.0], [0.0, 11.067, 0.0], [0.0, 0.0, 26.0]], "atoms": ["Zr1 0.00 0.00 0.00", "N2 -0.21 1.66 1.20", "C3 2.99 1.64 0.46", "N4 2.52 0.30 0.05", "O5 0.40 0.37 -1.95", "H 2.70 0.23 -0.95", "C 0.36 1.81 2.51", "C -1.03 2.79 0.82", "H 0.98 2.71 2.60", "H -0.42 1.87 3.29", "H 1.00 0.95 2.77", "H -1.88 2.93 1.50", "H -1.43 2.65 -0.19", "H -0.45 3.73 0.81", "C 3.32 -0.74 0.70", "H 3.12 -0.72 1.78", "H 3.03 -1.72 0.32", "H 4.39 -0.59 0.54", "H 2.35 2.40 0.02", "H 4.03 1.80 0.15", "H 2.93 1.72 1.54", "C 0.56 -2.20 2.30", "N 0.26 -1.81 0.94", "C 0.15 -2.95 0.06", "H 0.61 -1.33 2.95", "H 1.51 -2.74 2.38", "H -0.22 -2.87 2.70", "H -0.09 -2.62 -0.97", "H 1.10 -3.52 0.01", "H -0.65 -3.64 0.36", "C -2.97 -1.01 0.33", "N -2.02 -0.31 -0.50", "C -2.70 0.40 -1.54", "H -2.46 -1.61 1.09", "H -3.67 -0.33 0.84", "H -3.59 -1.71 -0.27", "H -2.00 0.95 -2.18", "H -3.26 -0.29 -2.21", "H -3.42 1.14 -1.15", "Si 0.60 -0.10 -3.49", "H -5.13 0.03 -1.66", "H 0.53 -4.88 -1.55", "H -2.67 -2.77 -2.08", "H 2.82 2.99 -2.16", "H 2.71 -2.22 -2.09", "H -2.85 3.44 -2.09", "O -5.95 0.48 -1.90", "O -0.11 -5.39 -2.06", "Ge -2.22 -3.05 -3.53", "Ge -1.26 -1.10 -4.66", "Ge -3.25 3.71 -3.55", "Si 1.47 1.64 -4.85", "Si -6.11 0.87 -3.52", "Ge 2.29 -1.88 -3.55", "Ge -4.22 1.78 -4.69", "Si -0.48 -4.80 -3.57", "H -4.86 -4.64 -1.60"]}, "run_times": ["the ground state of a slab in VASP, in PBEsol and then r²SCAN, with its answer to a field (121 atoms): 994 s on 16 vCPUs (Intel Xeon).", "the ground state of a slab in VASP, in PBEsol and then r²SCAN and then HSE06 (121 atoms): 1,846 s on 16 vCPUs (AMD EPYC).", "a core hole of a slab in VASP, in PBEsol and then r²SCAN, 5 runs (121 atoms): 409 to 672 s each on 16 vCPUs (AMD EPYC, Intel Xeon).", "a core hole of a slab in VASP, in PBEsol and then r²SCAN and then HSE06, 5 runs (121 atoms): 948 to 1,404 s each on 16 vCPUs (AMD EPYC, Intel Xeon)."]}